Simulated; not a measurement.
{"formula": "YHfSbO6", "space_group": "P-31c", "property": "relaxed structure and formation energy", "method": {"name": "r²SCAN", "program": "dft", "known_error": "On oxides and halides in our tests, it missed measured formation enthalpies by 0.07 eV per atom and volumes by 1% on average. Its competing phases and elements may have used any of our builds. Put on one zero, their energies agreed within 0.13 meV per atom in nine of ten, but about one magnetic run in fifty ended in another state."}, "notes": ["A learned potential took the relaxation's first steps, and DFT finished it. No distortion of lower symmetry was looked for, except any that an order of spins or orbitals brings, so the crystal may be unstable against one.", "The values with spin–orbit coupling rest on a further run, with no atom moved. All the others leave it out.", "The hull is built from a list of measured and predicted phases of these elements, in the same method. Most of those were relaxed by a learned potential and then loosely by DFT, which in a few left the potential's cell as it was.", "In our tests the cohesive energies of 22 transition metals missed by 0.4 eV per atom on average, and a compound carries its elements' errors in proportion.", "Our list of phases has no other structure of this formula, so none was compared.", "The gap in r²SCAN is typically 20 to 30% too narrow, by our tests."], "values": {"formation_energy_eV_per_atom": -2.948, "energy_above_hull_meV_per_atom": 72, "cohesive_energy_eV_per_atom": 6.29, "band_gap_eV": 4.38, "gap_is_direct": true, "least_direct_gap_eV": 4.38, "density_g_per_cm3": 6.77, "volume_Å3_per_atom": 13.22, "magnetic_order": "none", "formation_energy_with_spin_orbit_eV_per_atom": -2.943, "band_gap_with_spin_orbit_eV": 4.37, "least_direct_gap_with_spin_orbit_eV": 4.37, "dimensions_of_bonding": 3, "is_polar": false, "nearest_neighbours_Å": {"Sb–O": 1.99, "Hf–O": 2.09, "Y–O": 2.31}, "neighbours": {"Y": "6 O at 2.31 Å [YO₆ octahedron]", "Hf": "6 O at 2.09 Å [HfO₆ octahedron, angles 79 to 95°]", "Sb": "6 O at 1.99 Å [SbO₆ octahedron, angles 84 to 93°]", "O": "1 Sb at 1.99 Å, 1 Hf at 2.09 Å and 1 Y at 2.31 Å"}, "shortest_distances_of_other_pairs_Å": {"Hf–Sb": 3.08, "Y–Hf": 3.91, "Y–Sb": 3.91}, "lowest_mixture_of_other_formulas": [{"formula": "YSbO4", "space_group": "P-1", "share_of_atoms": 0.667, "formation_energy_eV_per_atom": -2.629, "structure_is_from": "the Materials Project"}, {"formula": "HfO2", "space_group": "P2_1/c", "share_of_atoms": 0.333, "formation_energy_eV_per_atom": -3.802, "structure_is_from": "the Materials Project"}], "energy_above_that_mixture_meV_per_atom": 72}, "structure": {"cell": {"a": 5.339, "c": 9.635}, "sites": [["Y", "2b", 0, 0, 0], ["Hf", "2c", "1/3", "2/3", 0.25], ["Sb", "2d", "2/3", "1/3", 0.25], ["O", "12i", 0.0139, 0.3627, 0.6369]], "relaxed_in": "r²SCAN", "before_relaxation": {"source": "a calculated one from the Alexandria database", "space_group": "P-31c", "cell": {"a": 5.379, "c": 9.753}, "sites": [["Y", "2b", 0, 0, 0], ["Hf", "2c", "1/3", "2/3", 0.25], ["Sb", "2d", "2/3", "1/3", 0.25], ["O", "12i", 0.0114, 0.3615, 0.6371]]}}, "notes_on_the_results": {"notes": ["Through its 6 O, Y shares corners with 6 Hf and 6 Sb. Through its 6 O, Hf shares edges with 3 Sb, and corners with 6 Y. Through its 6 O, Sb shares edges with 3 Hf, and corners with 6 Y.", "The formation energy is relative to hcp Y (ferromagnetic in r²SCAN, unlike the real metal; the moments lower that metal by about 40 meV per Y atom), hcp Hf, rhombohedral Sb and O₂ molecules.", "No moments survive from a start with parallel spins.", "The band gap is direct, at Γ."]}, "run_times": {"relaxation_and_ground_state": ["The learned potential PET-MAD, first guess at the structure, which DFT may not use (18 atoms): 18 s on 4 vCPUs (AMD EPYC).", "r²SCAN single point, 3 runs (18 atoms): from 6 s (32 k-points) to 13 s (196 k-points) on 4 vCPUs (AMD EPYC), summing to 32 s.", "r²SCAN relaxation (18 atoms, 48 k-points, 5 steps): 14 s on 4 vCPUs (AMD EPYC).", "r²SCAN single point with band energies (18 atoms, 48 k-points, bands at 51 k-points): 7 s on 16 vCPUs (AMD EPYC).", "r²SCAN single point with band energies (18 atoms, 48 k-points, bands at 15 k-points): 12 s on 4 vCPUs (AMD EPYC).", "r²SCAN+SOC single point with band energies (18 atoms, 32 k-points, bands at 8 k-points): 9 s on 16 vCPUs (AMD EPYC).", "Together these used 9.3 vCPU-minutes."]}}